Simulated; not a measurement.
{"formula": "Cs3HgCd2F9", "space_group": "P-3m1", "property": "effective masses", "method": {"name": "r²SCAN without spin–orbit coupling or phonons, as the bare bands' conductivity masses, averaged over each edge's carriers at 300 K", "program": "The DFT code and BoltzTraP2 26.3.1", "known_error": "In our tests against HSE06 with spin–orbit coupling, r²SCAN's mean masses were 8% off for the electrons of 12 semiconductors and 13% off for the holes of nine, which were mostly too light."}, "notes": ["A carrier's mass is the harmonic mean over directions.", "The distance to the next band is the least at one k-point, among the states within 0.1 eV of the edge.", "Spin–orbit coupling on its heavy atoms can change the masses markedly.", "The remaining notes are on the crystal's structure and ground state.", "The gap of a halide in r²SCAN is typically 25 to 35% too narrow, by our tests."], "structure": {"cell": {"a": 6.38, "c": 7.819}, "sites": [["Cs", "1a", 0, 0, 0], ["Cs", "2d", "1/3", "2/3", 0.3355], ["Hg", "1b", 0, 0, 0.5], ["Cd", "2d", "1/3", "2/3", 0.8386], ["F", "3e", 0.5, 0, 0], ["F", "6i", 0.1698, 0.8302, 0.6714]], "relaxed_in": "r²SCAN", "starting_structure": "a calculated one from the Alexandria database"}, "values": {"electron_mass_mₑ": 0.47, "electron_masses_by_direction_mₑ": {"in the ab plane": 0.45, "along c": 0.51}, "electron_density_of_states_mass_mₑ": 0.46, "effective_density_of_conduction_states_at_300_K_per_cm3": 7.9e+18, "conduction_bottom_at": "Γ", "distance_to_the_next_conduction_band_eV": 2.81, "hole_mass_mₑ": 1.1, "hole_masses_by_direction_mₑ": {"in the ab plane": 1.1, "along c": 1.2}, "hole_density_of_states_mass_mₑ": 7.0, "effective_density_of_valence_states_at_300_K_per_cm3": 4.7e+20, "valence_top_at": "A", "distance_to_the_next_valence_band_eV": 0.0}, "ground_state": {"method": "r²SCAN", "program": "dft", "energy_above_hull_meV_per_atom": 0, "magnetic_order": "none"}, "notes_on_the_results": {"notes": ["Two bands meet at the valence top, to within 5 meV."]}, "run_times": {"this_property": ["r²SCAN single point with band energies, 3 runs (15 atoms, 36 k-points): from 5 s (bands at 1 k-point) to 12 s (bands at 34 k-points) on 4 vCPUs (AMD EPYC), summing to 29 s.", "r²SCAN single point with band energies, 4 runs (15 atoms, 36 k-points): from 12 s (bands at 206 k-points) to 19 s (bands at 320 k-points) on 16 vCPUs, summing to 63 s.", "BoltzTraP2, band interpolation and Boltzmann transport (15 atoms, 3 bands, 487 irreducible k-points): 18 s on 4 vCPUs (AMD EPYC).", "Together these used 20 vCPU-minutes."]}}